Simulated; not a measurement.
{"formula": "MnGeO3", "space_group": "R-3", "property": "effective masses", "method": {"name": "r²SCAN+U without spin–orbit coupling or phonons, as the bare bands' conductivity masses, averaged over each edge's carriers at 300 K", "program": "The DFT code and BoltzTraP2 26.3.1"}, "notes": ["A carrier's mass is the harmonic mean over directions.", "The distance to the next band is the least at one k-point, among the states within 0.1 eV of the edge.", "The moments are held in their order, which a real crystal may have lost at 300 K. Another order, even of nearly the same energy, can halve or double a heavy mass.", "These masses can depend strongly on the U, and with the same U two codes differed by a quarter in one of our tests. Real carriers in such a crystal may hop as small polarons, which are left out.", "Coordinates of k are in the reciprocal axes of the conventional cell.", "The remaining notes are on the crystal's structure and ground state.", "The measured crystal that matches it was made under high pressure, and may be only metastable at normal pressure.", "In our tests on oxides of divalent Mn or Ni, the gap in r²SCAN with a U was mostly too narrow, by up to 1.8 eV.", "r²SCAN+U can choose the wrong magnetic order, or give one to a crystal that really has none."], "caution": "Some of these results are doubtful; see the notes after them.", "structure": {"cell": {"a": 5.021, "c": 14.395}, "sites": [["Mn", "6c", 0, 0, 0.1363], ["Ge", "6c", 0, 0, 0.3427], ["O", "18f", 0.0128, 0.3824, 0.9261]], "relaxed_in": "r²SCAN+U (U = 1.7 eV on Mn)", "starting_structure": "a measured one from the Crystallography Open Database"}, "values": {"electron_mass_mₑ": 0.33, "electron_masses_by_direction_mₑ": {"in the ab plane": 0.32, "along c": 0.35}, "electron_density_of_states_mass_mₑ": 0.32, "effective_density_of_conduction_states_at_300_K_per_cm3": 4.6e+18, "conduction_bottom_at": "Γ", "distance_to_the_next_conduction_band_of_its_spin_eV": 2.4, "hole_mass_mₑ": 3.7, "hole_masses_by_direction_mₑ": {"in the ab plane": 10, "along c": 1.6}, "hole_density_of_states_mass_mₑ": 6.8, "effective_density_of_valence_states_at_300_K_per_cm3": 4.5e+20, "valence_top_at": "near k = (0, 0, 0.48)", "distance_to_the_next_valence_band_of_its_spin_eV": 0.02}, "ground_state": {"method": "r²SCAN+U", "program": "dft", "energy_above_hull_meV_per_atom": 0, "magnetic_order": "antiferromagnetic"}, "notes_on_the_results": {"on_the_method": {"known_error": "We have no test on magnets or on bands as narrow as its holes', whose masses depend strongly on the functional and the U, and whose real carriers often hop as small polarons."}}, "run_times": {"this_property": ["r²SCAN+U single point with band energies, 5 runs (10 atoms, 432 k-points, spin-polarised): from 18 s (bands at 78 k-points) to 64 s (bands at 320 k-points) on 16 vCPUs (AMD EPYC), summing to 2.9 min.", "BoltzTraP2, band interpolation and Boltzmann transport (10 atoms, 6 bands, 609 irreducible k-points): 9 s on 4 vCPUs (Intel Xeon).", "Together these used 46 vCPU-minutes."]}}